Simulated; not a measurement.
{"formula": "La2ScSi2", "space_group": "P4/mbm", "property": "electric field gradients and quadrupole couplings", "method": {"name": "r²SCAN", "program": "dft", "known_error": "In our tests on 74 crystals, none a known magnet or with a U, 83 quadrupole couplings lay typically 10% from the measured ones, but small ones can be far off, and in four salts with nearly degenerate d orbitals Fe's Mössbauer splittings were mostly 1.6 to 3 times too large."}, "notes": ["The gradients are for atoms at rest. Vzz is the tensor's principal value of largest size. A coupling is the size of eQVzz/h, for the isotope's tabulated quadrupole moment Q (Stone, IAEA, INDC(NDS)-0833, 2021).", "The gradients are those of the magnetic state, whose order, uneven filling of the orbitals or slight distortion can give a site a gradient or an asymmetry that the structure's symmetry forbids. Where it makes a site's atoms differ, the largest is given. An NQR line leaves out the hyperfine field of that order, which would split it."], "caution": "Some of these results are doubtful; see the notes after them.", "values": {"sites": {"La": {"Vzz_1e21_V_per_m2": 9.95, "asymmetry": 0.06, "isotope": "139La", "quadrupole_coupling_size_MHz": 49.6, "highest_NQR_line_MHz": 10.6}, "Sc": {"Vzz_1e21_V_per_m2": 3.41, "asymmetry": 0.0, "Vzz_axis": "along c", "isotope": "45Sc", "quadrupole_coupling_size_MHz": 18.1, "highest_NQR_line_MHz": 3.89}, "Si": {"Vzz_1e21_V_per_m2": 2.58, "asymmetry": 0.54}}}, "structure": {"cell": {"a": 7.491, "c": 4.561}, "sites": [["La", "4g", 0.1776, 0.6776, 0], ["Sc", "2b", 0, 0, 0.5], ["Si", "4h", 0.3833, 0.8833, 0.5]], "relaxed_in": "r²SCAN", "starting_structure": "a calculated one from the Materials Project"}, "ground_state": {"method": "r²SCAN", "program": "dft", "energy_above_hull_meV_per_atom": 15, "magnetic_order": "ferromagnetic", "kind_of_order_is_decided_in_this_method": false}, "notes_on_the_results": {"notes": ["At La and Si, a coarser mesh of k-points may change the gradient by up to a quarter, or by 0.04 × 10²¹ V/m² where it is small.", "The remaining notes are on the crystal's structure and ground state.", "The magnetic order is undecided, since the lowest states are too close to rank with confidence. DFT often gives a metal weak moments that the real one lacks, so this one's may not be real."]}, "run_times": {"this_property": ["r²SCAN single point with electric field gradients, 2 runs (10 atoms, spin-polarised): 28 s (720 k-points) and 57 s (1,536 k-points) on 16 vCPUs (AMD EPYC)."]}}